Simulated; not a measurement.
{"formula": "BaHfN2", "space_group": "I-42d", "property": "phonon spectrum", "method": {"name": "harmonic phonons by finite displacements in r²SCAN", "program": "Our DFT code for the forces and phonopy 4.13 for the interpolation, with our own scripts for the force constants and sums", "known_error": "In our tests of r²SCAN, 11 of 136 crystals with a measured structure had an imaginary mode, and in 7 crystals whose lowest mode was at 20i to 73i cm⁻¹, VASP's lay within 9 cm⁻¹ of it."}, "notes": ["The force constants are from frozen waves at 4 distinct wavevectors, on a superlattice that is at least 11 Å across.", "The LO–TO splitting is from Born charges and ε∞ found by perturbation theory in our DFT code with r²SCAN.", "The zone's boundary is listed only where a wave doubles the cell.", "The dispersion's lines are in the reciprocal axes of the conventional cell, and run from Γ up to the wave that doubles the primitive cell. A point with * is interpolated, which is least sure for the lowest branches, and can make a real mode imaginary. At ζ = 0 the longitudinal modes have their shift for that direction. A mode with * that lies below the lowest calculated one may be the interpolation's own error.", "A negative frequency is an imaginary one.", "Wavevectors q are in the reciprocal axes of the conventional cell.", "The values leave out spin–orbit coupling.", "The remaining notes are on the crystal's structure and ground state.", "The gap in r²SCAN is typically 20 to 30% too narrow, by our tests."], "caution": "Some of these results are doubtful; see the notes after them.", "structure": {"cell": {"a": 5.957, "c": 8.632}, "sites": [["Ba", "4a", 0, 0, 0], ["Hf", "4b", 0, 0, 0.5], ["N", "8d", 0.3466, 0.25, 0.125]], "relaxed_in": "r²SCAN", "starting_structure": "a calculated one from the Alexandria database"}, "values": {"has_imaginary_modes": true, "most_imaginary_frequency_cm-1": -18, "most_imaginary_at": "q = (0, 0, 1)", "highest_frequency_cm-1": 818, "optical_frequencies_at_gamma_cm-1": [88, 102, 106, 106, 116, 116, 141, 141, 189, 204, 204, 304, 328, 436, 436, 467, 470, 614, 614, 626, 818], "frequencies_at_zone_boundary_cm-1": {"q = (0, 0, 1)": [-18, -18, 72, 72, 93, 93, 94, 94, 129, 129, 173, 173, 203, 203, 319, 319, 438, 438, 468, 468, 605, 605, 789, 789], "q = (1/2, 0, 1/2)": [34, 53, 72, 74, 75, 103, 117, 129, 136, 145, 161, 171, 233, 260, 282, 295, 410, 435, 459, 506, 613, 624, 752, 806], "q = (1/2, 1/2, 0)": [37, 37, 76, 76, 99, 99, 109, 109, 138, 138, 160, 160, 247, 247, 295, 295, 413, 413, 486, 486, 624, 624, 782, 782]}, "dispersion_cm-1": {"(ζ, 0, 0)": {"ζ = 0": [0, 0, 0, 88, 102, 106, 113, 116, 129, 141, 147, 189, 204, 206, 304, 328, 436, 467, 470, 476, 614, 626, 726, 818], "ζ = 1/4*": [-19, 33, 67, 77, 84, 109, 117, 118, 131, 152, 170, 186, 204, 221, 296, 315, 435, 437, 461, 502, 613, 627, 736, 814], "ζ = 1/2*": [21, 56, 58, 75, 96, 111, 115, 116, 123, 153, 163, 175, 221, 265, 279, 301, 414, 442, 451, 506, 612, 624, 758, 803], "ζ = 3/4*": [44, 49, 60, 60, 93, 103, 106, 108, 115, 143, 165, 172, 206, 230, 304, 318, 420, 442, 458, 489, 608, 613, 779, 792], "ζ = 1": [-18, -18, 72, 72, 93, 93, 94, 94, 129, 129, 173, 173, 203, 203, 319, 319, 438, 438, 468, 468, 605, 605, 789, 789]}, "(ζ, ζ, 0)": {"ζ = 0": [0, 0, 0, 88, 102, 106, 113, 116, 129, 141, 147, 189, 204, 206, 304, 328, 436, 467, 470, 476, 614, 626, 726, 818], "ζ = 1/24*": [-3, 10, 15, 87, 100, 108, 114, 116, 129, 143, 147, 189, 204, 206, 304, 327, 436, 463, 466, 482, 614, 626, 727, 818], "ζ = 1/8*": [24, 28, 36, 80, 90, 115, 116, 118, 128, 152, 154, 186, 206, 211, 301, 321, 434, 446, 465, 497, 614, 626, 731, 816], "ζ = 1/4*": [52, 54, 54, 70, 85, 109, 113, 120, 123, 160, 163, 174, 211, 247, 296, 303, 425, 427, 463, 507, 615, 628, 744, 810], "ζ = 3/8*": [45, 49, 74, 76, 90, 99, 115, 118, 119, 151, 162, 163, 226, 275, 282, 295, 414, 419, 470, 502, 618, 628, 762, 799], "ζ = 1/2": [37, 37, 76, 76, 99, 99, 109, 109, 138, 138, 160, 160, 247, 247, 295, 295, 413, 413, 486, 486, 624, 624, 782, 782]}, "(0, 0, ζ)": {"ζ = 0": [0, 0, 0, 102, 106, 106, 116, 116, 117, 141, 141, 189, 204, 204, 328, 334, 436, 436, 467, 470, 614, 614, 724, 818], "ζ = 1/4*": [22, 22, 35, 97, 99, 99, 113, 113, 115, 148, 148, 183, 203, 203, 328, 329, 436, 436, 466, 471, 613, 613, 731, 817], "ζ = 1/2*": [35, 35, 64, 85, 86, 86, 108, 108, 110, 160, 160, 169, 203, 203, 316, 331, 437, 437, 464, 473, 610, 610, 748, 812], "ζ = 3/4*": [21, 21, 74, 75, 85, 85, 102, 102, 112, 150, 169, 169, 203, 203, 313, 327, 437, 437, 465, 472, 606, 606, 769, 803], "ζ = 1": [-18, -18, 72, 72, 93, 93, 94, 94, 129, 129, 173, 173, 203, 203, 319, 319, 438, 438, 468, 468, 605, 605, 789, 789]}}, "density_of_states": {"bin_width_cm-1": 50, "percent_of_modes": [7, 16, 17, 10, 6, 7, 4, 0, 8, 7, 2, 0, 8, 0, 1, 5, 3], "percent_imaginary": 0.1}, "mean_frequency_cm-1": null, "zero_point_energy_meV_per_atom": null, "vibrational_entropy_J_per_K_mol_atoms": null, "isochoric_heat_capacity_J_per_K_mol_atoms": null}, "ground_state": {"method": "r²SCAN", "program": "our DFT code", "energy_above_hull_meV_per_atom": 68, "magnetic_order": "none"}, "notes_on_the_results": {"notes": ["There are imaginary modes at 1 of the 4 wavevectors that were calculated. The lowest calculated mode is 18i cm⁻¹ at the zone-boundary point q = (0, 0, 1). It has 48% of its kinetic energy on Ba, 26% on Hf and 26% on N, and moves the atoms mostly perpendicular to c. N moves furthest. So the crystal would probably distort at 0 K, unless zero-point motion prevents it. Heat can make such a structure stable, which harmonic phonons can't show.", "The optical frequencies at Γ are without the shift of the longitudinal modes, which takes none above the highest.", "The sums over the modes don't count as values, since they need every mode to be real. With every imaginary mode taken as a real one of the same size, the sums over the zone give a mean frequency of 288 cm⁻¹, a zero-point energy of 53.6 meV per atom, and at 298 K an entropy of 28.3 and a heat capacity of 20.4 J/(K·mol of atoms). The lowest gap in the spectrum runs from 189 to 202 cm⁻¹.", "The remaining notes are on the crystal's structure and ground state.", "The crystal lies 68 meV per atom above another structure of this formula, one from the Materials Project in space group P4/nmm."]}, "run_times": {"this_property": ["Our DFT code, r²SCAN single point, 9 runs (8 atoms, 128 k-points): 15 to 30 s each on 4 vCPUs (Intel Xeon), summing to 4.2 min.", "Our DFT code, r²SCAN single point, 23 runs (16 atoms, 64 k-points): 12 to 22 s each on 16 vCPUs (Intel Xeon), summing to 6.7 min.", "Our DFT code, r²SCAN DFPT permittivity and Born charges with their ground state (8 atoms, 5×5×5 k-mesh, further k-points of its own for the field's response): 11 s on 16 vCPUs (Intel Xeon).", "phonopy, phonon spectrum and thermal properties from given force constants (8 atoms): 3 s on 4 vCPUs (AMD EPYC).", "phonopy, phonon density of states from given force constants (8 atoms): 2 s on 4 vCPUs (AMD EPYC).", "phonopy, phonon dispersion from given force constants (8 atoms): 2 s on 4 vCPUs (AMD EPYC).", "Together these used 2.1 vCPU-hours."]}}